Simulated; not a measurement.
{"material": "amorphous Al₅₅Hf₃₄Mg₁₁ oxynitride with 5% N", "family": "amorphous high-κ oxides", "design": {"base": "Al", "second": "Mg", "second_percent": 11, "third": "Hf", "third_percent": 34, "fourth": null, "fourth_percent": 0, "nitrogen": 5}, "nominal_atomic_percent": {"Al": 21.35, "Hf": 13.2, "Mg": 4.27, "N": 3.06, "O": 58.12}, "method": "One cell of this glass, which learned potentials quenched from the melt and DFT then relaxed. One cell's values scatter about the glass's. Springs kept the hot anions from pairing. So fast a quench leaves more disorder than a real glass has, and the composition may really crystallise or unmix. VASP then calculated the cells in r²SCAN+rVV10 at one k-point, without spin. A cell counts as relaxed if no force is over 0.15 eV/Å. A learned potential proposes how the ions follow a strain or a field, and directions in which it slides are pinned. That can leave one cell's modulus a fifth too high. The moduli are Voigt's averages, an upper bound. Neighbours are counted within 1.32 times the cation's usual distance to its three nearest anions, and their means are over the cations. The mean bond length averages each kind of bond's median. The formation energy is from the elements' crystals and molecules, whose runs had their own cutoff and k-meshes, with no correction. The electrons' responses are plain r²SCAN's. The spectrum is of independent electrons on a finer mesh, with the empty bands raised by HSE06's shift. Tauc's line is fitted where α is 30,000 to 200,000 per cm, and no gap is given where it ends well below the cells' lowest transitions. The index is at 633 nm, from ε∞ in a finite field, with that spectrum's dispersion.", "check_against_measurements": {"summary": "Against measurements on dense films and bulk glasses of oxides and oxynitrides, this method's mean error, and its root-mean-square error in a change, were: density 1% low and 5% (45 cases); Young's modulus 18% low and 21% (29 cases); index 1% high and 3% (34 cases); dielectric constant κ 3% low and 37% (76 cases); Tauc gap 13% low and 23% (31 cases, and 1 with no value). Over amorphous materials of all sorts, they were 1% high and 2% for 50 bond lengths, and 1% high and 13% for 53 coordination numbers. No formation energy or thermal conductivity was compared.", "properties": {"density": {"bar": "met", "least_change_taken_as_resolved": "12%"}, "Young's modulus": {"bar": "missed, with an error in a change of 21% (23% among films), against a bar of 11% and 64% for predicting no change", "least_change_taken_as_resolved": "26%"}, "refractive index": {"bar": "missed, with an error in a change of 4.1% among films, against a bar of 3.5% and 19% for predicting no change", "least_change_taken_as_resolved": "7%"}, "dielectric constant κ": {"bar": "missed, with an error in a change of 37% (45% among films), against a bar of 15% and 90% for predicting no change", "least_change_taken_as_resolved": "57%"}, "Tauc gap": {"bar": "missed, with an error in a change of 23%, against a bar of 9% and 39% for predicting no change", "least_change_taken_as_resolved": "26%"}, "mean bond length": {"bar": "missed, with an error in a change of 2.7% among films, against a bar of 2% and 22% for predicting no change", "least_change_taken_as_resolved": "4%"}, "mean coordination number": {"bar": "missed, with an error in a change of 13% (15% among films), against a bar of 10% and 69% for predicting no change", "least_change_taken_as_resolved": "17%"}}}, "atoms_in_the_cell": {"Al": 21, "Hf": 13, "Mg": 4, "N": 3, "O": 57}, "density_g_per_cm3": 5.9, "youngs_modulus_gpa": 137.802, "mean_coordination": 5.211, "mean_bond_length_angstrom": 1.956, "formation_energy_ev_per_atom": -3.273, "bulk_modulus_gpa": 113.609, "shear_modulus_gpa": 53.089, "failures": [], "structure_from_the_learned_potential": {"cubic_cell_side_angstrom": 10.365, "positions_angstrom": {"Al": [[2.002, 1.055, 7.332], [4.251, 5.172, 4.864], [1.675, 7.021, 1.162], [0.063, 1.574, 4.67], [8.568, 9.904, 0.029], [8.275, 6.82, 3.164], [8.643, 9.187, 4.535], [6.417, 0.264, 2.237], [3.144, 4.742, 2.156], [2.85, 3.1, 9.784], [6.958, 5.102, 0.64], [5.0, 2.647, 2.092], [6.894, 6.391, 5.975], [6.336, 7.929, 1.069], [3.039, 5.17, 7.553], [3.622, 9.742, 5.993], [0.651, 3.408, 7.166], [0.103, 9.509, 2.395], [1.182, 0.527, 0.073], [8.625, 4.051, 4.837], [0.097, 6.381, 6.909]], "Hf": [[0.929, 4.973, 4.276], [6.561, 9.012, 7.771], [5.42, 2.542, 7.564], [4.689, 0.256, 9.77], [8.132, 4.168, 8.118], [7.864, 2.355, 0.93], [7.026, 1.317, 5.042], [3.199, 9.975, 2.326], [9.086, 0.955, 7.747], [4.068, 6.661, 9.766], [9.773, 4.859, 1.261], [2.047, 8.576, 8.208], [5.567, 8.362, 4.066]], "Mg": [[3.478, 2.301, 4.598], [9.27, 7.376, 9.361], [1.94, 7.795, 4.525], [1.204, 2.547, 2.058]], "N": [[8.32, 4.176, 10.165], [5.19, 9.245, 1.863], [1.297, 4.846, 2.257]], "O": [[1.403, 2.295, 0.083], [6.428, 1.854, 3.129], [8.202, 10.204, 6.067], [2.805, 0.916, 5.727], [5.37, 6.503, 5.02], [8.51, 1.254, 9.701], [6.152, 4.121, 8.411], [2.139, 2.748, 7.863], [2.453, 7.838, 10.091], [3.359, 6.288, 1.361], [0.926, 0.174, 8.586], [1.304, 2.769, 4.108], [6.004, 0.63, 8.23], [0.338, 1.492, 6.43], [8.73, 2.322, 4.507], [9.723, 2.941, 8.212], [9.196, 5.193, 3.59], [1.576, 8.305, 2.472], [5.87, 6.393, 0.238], [9.536, 2.872, 1.853], [3.41, 6.9, 7.843], [0.197, 6.497, 0.335], [3.378, 10.204, 7.891], [0.306, 7.765, 7.97], [0.353, 6.739, 5.2], [5.275, 2.017, 5.606], [5.386, 9.277, 6.035], [3.635, 9.028, 4.159], [8.187, 5.999, 1.568], [2.727, 5.931, 4.42], [10.063, 10.293, 4.083], [2.225, 8.667, 6.224], [6.313, 3.753, 1.489], [10.091, 4.104, 5.782], [5.757, 1.331, 0.819], [4.026, 4.29, 6.379], [6.575, 7.265, 2.728], [10.269, 9.648, 0.534], [9.241, 8.295, 3.019], [2.908, 10.334, 0.281], [8.462, 9.453, 8.522], [1.29, 0.539, 2.122], [7.825, 7.531, 4.937], [4.218, 4.016, 3.487], [4.182, 2.134, 9.126], [8.046, 0.315, 1.575], [6.996, 9.875, 3.891], [3.569, 3.368, 1.131], [9.025, 5.91, 7.824], [7.384, 4.725, 5.823], [6.65, 7.099, 7.512], [3.868, 1.363, 2.888], [5.235, 8.647, 9.344], [3.302, 4.795, 9.269], [7.548, 2.245, 7.007], [1.337, 5.117, 7.225], [7.806, 8.316, 0.226]]}}, "structure_relaxed_by_dft": {"cubic_cell_side_angstrom": 10.349, "positions_angstrom": {"Al": [[1.994, 1.064, 7.306], [4.247, 5.157, 4.868], [1.678, 6.971, 1.176], [0.066, 1.576, 4.652], [8.554, 9.892, 0.034], [8.263, 6.801, 3.15], [8.638, 9.159, 4.534], [6.403, 0.256, 2.24], [3.165, 4.744, 2.155], [2.855, 3.105, 9.767], [6.948, 5.085, 0.625], [4.998, 2.636, 2.09], [6.881, 6.377, 5.968], [6.329, 7.903, 1.079], [3.028, 5.167, 7.555], [3.616, 9.723, 5.983], [0.654, 3.41, 7.151], [0.096, 9.487, 2.39], [1.169, 0.546, 0.076], [8.61, 4.041, 4.818], [0.09, 6.388, 6.897]], "Hf": [[0.916, 4.976, 4.257], [6.559, 9.002, 7.757], [5.403, 2.548, 7.545], [4.675, 0.255, 9.748], [8.117, 4.146, 8.089], [7.854, 2.345, 0.952], [7.016, 1.303, 5.046], [3.181, 9.943, 2.317], [9.102, 0.944, 7.748], [4.07, 6.672, 9.753], [9.758, 4.849, 1.215], [2.041, 8.572, 8.212], [5.552, 8.342, 4.056]], "Mg": [[3.472, 2.28, 4.574], [9.247, 7.383, 9.338], [1.935, 7.784, 4.528], [1.218, 2.557, 2.05]], "N": [[8.305, 4.146, 10.145], [5.176, 9.218, 1.863], [1.311, 4.883, 2.229]], "O": [[1.397, 2.317, 0.081], [6.425, 1.847, 3.129], [8.192, 10.172, 6.072], [2.782, 0.903, 5.698], [5.36, 6.49, 5.013], [8.502, 1.251, 9.692], [6.138, 4.118, 8.41], [2.147, 2.756, 7.845], [2.438, 7.818, 10.089], [3.397, 6.297, 1.378], [0.901, 0.203, 8.565], [1.31, 2.783, 4.094], [5.986, 0.615, 8.209], [0.341, 1.503, 6.409], [8.718, 2.307, 4.51], [9.715, 2.933, 8.2], [9.18, 5.191, 3.578], [1.574, 8.289, 2.468], [5.871, 6.379, 0.229], [9.537, 2.871, 1.866], [3.4, 6.898, 7.835], [0.198, 6.487, 0.304], [3.361, 10.205, 7.878], [0.3, 7.769, 7.956], [0.344, 6.741, 5.189], [5.255, 2.002, 5.589], [5.381, 9.265, 6.019], [3.618, 9.012, 4.155], [8.178, 5.987, 1.545], [2.72, 5.912, 4.428], [10.052, 10.27, 4.081], [2.221, 8.647, 6.226], [6.304, 3.748, 1.495], [10.074, 4.094, 5.766], [5.756, 1.321, 0.819], [4.039, 4.29, 6.394], [6.56, 7.228, 2.73], [10.257, 9.638, 0.531], [9.222, 8.277, 3.005], [2.887, 10.325, 0.266], [8.459, 9.434, 8.517], [1.285, 0.55, 2.126], [7.804, 7.517, 4.927], [4.218, 4.0, 3.493], [4.186, 2.137, 9.119], [8.038, 0.305, 1.586], [6.988, 9.853, 3.892], [3.562, 3.354, 1.141], [9.009, 5.894, 7.804], [7.365, 4.707, 5.805], [6.637, 7.085, 7.503], [3.873, 1.344, 2.878], [5.209, 8.631, 9.323], [3.275, 4.801, 9.273], [7.524, 2.24, 7.005], [1.327, 5.122, 7.213], [7.784, 8.309, 0.223]]}}, "run_times": ["melt and quench on the learned potential PET-MAD-S 1.6 (with VASP's single points, to correct its pressure), 6 runs (98 to 100 atoms): 3,504 to 3,808 s each on 4 vCPUs (Intel Xeon).", "r²SCAN+rVV10 relaxation in VASP, 6 runs (98 to 100 atoms): 288 to 857 s each on 16 vCPUs (AMD EPYC, Intel Xeon).", "r²SCAN response to a field in VASP, 4 runs (98 to 100 atoms): 512 to 1,451 s each on 16 vCPUs (AMD EPYC, Intel Xeon).", "r²SCAN+rVV10 force constants in VASP, 4 runs (98 to 100 atoms): 563 to 931 s each on 16 vCPUs (AMD EPYC, Intel Xeon).", "r²SCAN+rVV10 elastic constants in VASP, 5 runs (98 to 100 atoms): 621 to 1,045 s each on 16 vCPUs (AMD EPYC, Intel Xeon).", "HSE06 levels in VASP, 4 runs (98 to 100 atoms): 171 to 203 s each on 16 vCPUs (AMD EPYC).", "r²SCAN optical spectrum in VASP, 4 runs (98 to 100 atoms): 316 to 791 s each on 16 vCPUs (AMD EPYC).", "r²SCAN+rVV10 elastic constants in VASP, with no result: 904 s on 16 vCPUs (AMD EPYC)."]}